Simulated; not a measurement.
{"formula": "Sc6Ir5Cu", "space_group": "Cmmm", "property": "electric field gradients and quadrupole couplings", "method": {"name": "r²SCAN", "program": "dft", "known_error": "In our tests on 74 crystals, 83 quadrupole couplings of various elements lay typically 10% from the measured ones, and within 25% four times in five, though small ones can be far off."}, "notes": ["Spin–orbit coupling is left out, which can move the gradients at and beside Ir. In our tests it moved some heavy elements' by next to nothing, and Bi's in Bi₂Se₃ by over half."], "caution": "Some of these results are doubtful; see the notes after them.", "values": {"sites": null}, "structure": {"cell": {"a": 4.559, "b": 13.689, "c": 6.387}, "sites": [["Sc", "4k", 0, 0, 0.2507], ["Sc", "8n", 0, 0.3332, 0.2512], ["Ir", "2b", 0.5, 0, 0], ["Ir", "4i", 0, 0.167, 0], ["Ir", "4j", 0, 0.1654, 0.5], ["Cu", "2c", 0.5, 0, 0.5]], "relaxed_in": "r²SCAN", "starting_structure": "a calculated one from the Alexandria database"}, "ground_state": {"method": "r²SCAN", "program": "dft", "energy_above_hull_meV_per_atom": 4, "magnetic_order": "none"}, "notes_on_the_results": {"notes": ["The gradients are for atoms at rest. Vzz is the tensor's principal value of largest size, in 10²¹ V/m², and η its asymmetry. C_Q is the size of eQVzz/h, for ¹⁹¹Ir, which has spin 3/2 and Q = +816 mb (Stone, IAEA, INDC(NDS)-0833, 2021). A site's number counts its element's sites in the structure's order. None is given as a value, since a gradient at Ir didn't settle.", "The gradient at Ir1 didn't settle, since its Vzz of about −0.49 changes by 0.28 on a coarser mesh of k-points.", "At Ir2, Vzz = −3.41 along c and η = 0.06, so ¹⁹¹Ir has C_Q = 67.3 MHz and its NQR line at 33.7 MHz. A coarser mesh of k-points changes it by 12%.", "The gradient at Ir3 didn't settle, since its Vzz of about +1.59 changes by 0.77 on a coarser mesh of k-points.", "By Löwdin's projections, Ir2's d orbitals hold 8.12 electrons, and dxy + dx²−y² − (dxz + dyz)/2 − dz² is +0.01, with z along the axis of Vzz. These counts move charge from anions to cations, so they compare only between sites with like neighbours, and to about 0.03 electron. A positive imbalance makes Vzz more positive, but uneven p orbitals, which aren't counted, often outweigh it.", "Vzz at other sites: Sc1 −1.47 (with η = 0.99, so of unsure sign), Sc2 +1.02, Cu +0.21. Vzz at Cu is unsure, since it changes much with the k-points.", "At another element's site that isn't called unsure, a coarser mesh of k-points may change the gradient by up to a quarter, or by 0.04 × 10²¹ V/m² where it is small."]}, "run_times": {"this_property": ["r²SCAN single point with electric field gradients (12 atoms, 960 k-points, 800 eV cutoff): 1.8 min on 16 vCPUs (Intel Xeon).", "r²SCAN single point with electric field gradients (12 atoms, 432 k-points, 800 eV cutoff): 3.3 min on 4 vCPUs (Intel Xeon).", "r²SCAN single point (12 atoms, 432 k-points): 94 s on 4 vCPUs (Intel Xeon).", "Together these used 48 vCPU-minutes."]}}